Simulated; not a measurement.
{"formula": "BaNiO3", "space_group": "P6_3/mmc", "property": "point defect", "of": {"defect": "La on Ba's site"}, "method": {"name": "DD-RSH-CAM supercell at one k-point, with the atoms held where r²SCAN left them after a search in PBEsol, and corrected for its size", "program": "VASP 6.6.1, with our DFT code for the band gap and the permittivities, and pydefect 0.10.1 for the correction", "known_error": "Seventeen donors' levels were 0.19 eV from measured ones on average, but the six deeper than 0.1 eV were 0.4 off and the worst 1.7."}, "notes": ["Charges from +1 to −1 were calculated, in a supercell of 60 atoms whose images lie 9.6 Å apart. There, at one mean-value k-point, away from Γ, VASP relaxed eight defect structures with PBEsol, and then, with r²SCAN, the best at each charge that the defect held. A relaxation stops, often at its first step in the second functional, once it is predicted to gain under 4 meV more in the first or 8 meV in the second, and that gain is counted. One that runs out of steps may have up to 50 meV left. The size correction (after Kumagai and Oba) uses a static permittivity of 12 to 103 by axis.", "Only the nearest neighbours are listed, so longer bonds may be left out. The host's Ni may turn high-spin beside a defect, which wasn't sought, so lower states may have been missed.", "The remaining notes are on the crystal's structure and ground state.", "The gap in r²SCAN is typically 20 to 30% too narrow, by our tests."], "caution": "Some of these results are doubtful; see the notes after them.", "structure": {"cell": {"a": 5.65, "c": 4.779}, "sites": [["Ba", "2c", "1/3", "2/3", 0.25], ["Ni", "2a", 0, 0, 0], ["O", "6h", 0.8533, 0.7066, 0.25]], "relaxed_in": "r²SCAN", "starting_structure": "a measured one from the Crystallography Open Database"}, "values": {"host_band_gap_eV": 4.32, "stable_charges": null, "transition_levels": null}, "ground_state": {"method": "r²SCAN", "program": "our DFT code", "energy_above_hull_meV_per_atom": 0, "magnetic_order": "none"}, "notes_on_the_results": {"notes": ["VASP then ran DD-RSH-CAM on two of the defect's structures and on the perfect cell, with the atoms held. Those are the states that were stable in r²SCAN or might become so, and the hybrid hasn't tested any other charge. The valence-band top is the perfect cell's highest level, moved by r²SCAN's step from its k-point to the true top, and the gap of 4.3 eV is DD-RSH-CAM's by our DFT code. DD-RSH-CAM's share of exact exchange falls from 100% at short range to 18% at long range, which is the inverse of the crystal's electronic permittivity, and is half way between at 0.3 Å. Where a band edge is made of d levels whose shell isn't full, DD-RSH-CAM's gap can be far too wide: by 1 to 3 eV in the monoxides from MnO to NiO (Liu et al., 2020, J. Phys.: Condens. Matter 32, 015502). In our tests it is 0.7 eV too wide in TiO₂, whose shell is empty, and in LiCoO₂, whose cobalt has no moment, it is 6.5 eV where HSE06 gives 4.2.", "The study in r²SCAN has these doubts. An electron traps itself beside it by 0.72 eV, and in the perfect crystal by 0.64 eV, so the defect hardly binds it, and the energy and levels at a charge of 0 aren't counted. The hybrid ran only on its structures, so a level beside a charge of 0 isn't settled here either.", "The defect seems to be neutral at every Fermi level, with no level found in the gap. No positive state was found to be stable in the gap. No negative state was found to be stable in the gap (but no starting structure put a second electron into the first one's distortion).", "Counting from the valence-band top, the study from r²SCAN's energies, in HSE06's gap of 3.3 eV, has (+1/0) at 2.53 eV. That puts (+1/0) 0.72 eV below HSE06's conduction-band bottom. That study's energy at a charge of 0 isn't plain r²SCAN's, whose self-interaction tends to spread a carrier. The trapped electron's energy is taken from its orbital, as calculated in the same structure without that carrier. Not all of that study's levels are settled.", "At a charge of 0, with one unpaired electron, it has 9 O at 2.56 to 2.83 Å, where Ba had 12 O at 2.83 to 3.01 Å (of which 3 O are now 3.35 to 3.44 Å away), and lies 0.5 Å off the site.", "At a charge of 0, DD-RSH-CAM leaves a force of 2.2 eV/Å, net of any in the perfect cell, on an atom, so that state might gain up to some tenths of an eV by relaxing. With self-interaction taken out, the study in r²SCAN traps an electron 0.72 eV from the conduction-band bottom, at a charge of 0. Methods can differ by half an eV or more on such a carrier, even on one structure.", "Where La has a partly filled d or f shell, its levels are less sure, since its structures and spins are r²SCAN's, and a hybrid too can misplace such a shell. At a charge of 0 the host's own atoms have taken moments in the hybrid, which the runs without spin lack. That can make it far too stable, so these levels and energies can't be trusted. At a charge of −1 the extra electrons spread widely from each of the search's usual starting structures that settled in PBEsol, whose conduction band lies too low. So four distorted starting structures were relaxed again at a k-point where that band lies 0.09 eV higher. None gave a settled structure with those electrons localised in the gap. A DX centre isn't ruled out."]}, "run_times": {"this_property": ["Our DFT code, r²SCAN DFPT permittivity and Born charges with their ground state (10 atoms, 150 k-points, further k-points of its own for the field's response): 7 s on 16 vCPUs (Intel Xeon).", "Our DFT code, RPA@r²SCAN dielectric matrix at one q-point with its ground state (10 atoms, 2×2×2 k-mesh, 1,186 empty bands, 150 eV screening cutoff): 15 s on 16 vCPUs (AMD EPYC).", "Our DFT code, DD-RSH-CAM single point (10 atoms, 80 k-points): 19 s on 16 vCPUs (AMD EPYC).", "Our DFT code, DD-RSH-CAM's screened stand-in single point with band energies, 2 runs (10 atoms, 80 k-points): 28 s (bands at 1 k-point) and 36 s (bands at 2 k-points) on 16 vCPUs (AMD EPYC).", "Our DFT code, r²SCAN single point (10 atoms, 80 k-points): 6 s on 4 vCPUs (AMD EPYC).", "Our DFT code, HSE06 single point with band energies (10 atoms, 80 k-points, bands at 2 k-points): 32 s on 16 vCPUs (AMD EPYC).", "Our DFT code, r²SCAN single point with band energies (10 atoms, 150 k-points, bands at 4 k-points): 6 s on 4 vCPUs (AMD EPYC).", "Our DFT code, r²SCAN DFPT Γ-point phonons, permittivity and Born charges with their ground state (10 atoms, 150 k-points, further k-points of its own for the field's response): 18 s on 16 vCPUs (AMD EPYC).", "Our DFT code, r²SCAN DFPT Γ-point phonons with their ground state (10 atoms, 576 k-points): 37 s on 16 vCPUs (AMD EPYC).", "pydefect, finite-size charge corrections, 15 runs: 2 to 4 s each on 4 vCPUs, summing to 43 s.", "Its runs, timed or not, include those on the perfect crystal, and the semilocal search for the defect's structures."]}}